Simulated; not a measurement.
{"formula": "K4MnBr6", "space_group": "R-3c", "property": "magnetic ordering temperature, exchange couplings and magnons", "method": {"name": "r²SCAN+U+rVV10 (U = 1.7 eV on Mn) fit to collinear orders' energies, with a classical Monte Carlo", "program": "The DFT code and UppASD 6.0.2", "known_error": "On oxides and fluorides with a U it was mostly too low, and came within a quarter of the measured ordering temperature for 7 of 9 in our first test but only 1 of 11 in a second, where it gave 0.1 to 2 times the measured one, and it was far too high for a ferromagnetic iodide."}, "notes": ["These values belong to the calculated collinear order, which may well not be the real one, and another order would have others.", "The couplings are from the energies of collinear orders, with the relaxed crystal held. 10 runs were made, in cells of up to 44 atoms. The k-meshes have 8 to 27 points.", "The model leaves out anisotropy, which can hold a collinear order against a small gain.", "The Curie–Weiss temperature is much rougher than an ordering temperature, and can have the wrong sign where couplings compete.", "A coupling's neighbours are the number of such pairs that an atom of its first site has, on average.", "With the same couplings, quantum spins S would have mean-field and Curie–Weiss temperatures (S + 1)/S times as large as these classical ones.", "With a U the couplings and magnons may still be too strong. Classical spins order too low, which can hide that in the temperature.", "The remaining notes are on the crystal's structure and ground state.", "In our tests on five chlorides and bromides, the gap in r²SCAN with a U was up to 1.5 eV too narrow.", "r²SCAN+U+rVV10 can choose the wrong magnetic order, or give one to a crystal that really has none."], "caution": "Some of these results are doubtful; see the notes after them.", "values": {"neel_temperature_K": null, "mean_field_temperature_K": null, "curie_weiss_temperature_K": -3.0, "model_keeps_the_order": false, "magnon_bandwidth_meV": null, "mean_spins_with_what_they_induce_μB": {"Mn": 5.0}, "chief_couplings": [{"pair": "Mn–Mn", "distance_Å": 7.67, "neighbours": 6, "spins": "opposed", "J_meV": -0.06}, {"pair": "Mn–Mn", "distance_Å": 7.73, "neighbours": 2, "spins": "opposed", "J_meV": -0.04}, {"pair": "Mn–Mn", "distance_Å": 8.87, "neighbours": 6, "spins": "parallel", "J_meV": -0.06}]}, "structure": {"cell": {"a": 12.509, "c": 15.452}, "sites": [["K", "6a", 0, 0, 0.25], ["K", "18e", 0.3793, 0, 0.25], ["Mn", "6b", 0, 0, 0], ["Br", "36f", 0.0327, 0.1916, 0.3985]], "relaxed_in": "r²SCAN+U+rVV10 (U = 1.7 eV on Mn)", "starting_structure": "a calculated one from the Materials Project"}, "ground_state": {"method": "r²SCAN+U+rVV10", "program": "dft", "energy_above_hull_meV_per_atom": 0, "magnetic_order": "antiferromagnetic", "kind_of_order_is_decided_in_this_method": false}, "notes_on_the_results": {"notes": ["They are fitted to E = −Σ J e·e over pairs of unit vectors, so a positive J favours parallel spins. There are 3 couplings, out to 8.9 Å, which take in those of longer bonds. The fit misses the energies by 0.00 meV per spin, where those energies span 0.56 meV per spin. One of the orders lies 0.13 meV per spin below the calculated order.", "All of one atom's couplings add up to: Mn +0.09 meV. In such a sum each counts as positive where it favours this order. In the model, parallel spins lie 0.43 meV per spin above this order, with the structure held.", "Cooled in UppASD, the model ends in a spiral or canted state, 0.13 meV per spin below this order. That gain is 75.4% of the cooled state's energy. In that state the Mn–Mn pairs at 7.67 Å that are opposed in this order have a mean cosine of −0.09, and the Mn–Mn pairs at 8.87 Å that are parallel in this order have a mean cosine of −0.98.", "In a classical Monte Carlo (UppASD) the cooled state orders at 0.88 K, against 1.3 K in mean field. Since that state isn't the collinear order that was calculated, neither of its temperatures is given as a value. The order's stiffness depends on distant couplings, which stand in for all longer ones, so the Monte Carlo's figure is rough.", "The remaining notes are on the crystal's structure and ground state.", "The magnetic order is undecided, since the lowest states are too close to rank with confidence. The spins lie 7.7 Å or more apart and hardly couple, so they would be paramagnetic at all but the lowest temperatures.", "The gap depends on the order: in r²SCAN+U+rVV10 and on the same k-points, another state, with a net moment of 5.0 μB per formula unit, has a gap that is 0.19 eV narrower."]}, "run_times": {"this_property": ["r²SCAN+U+rVV10 single point, 10 runs (spin-polarised): from 11 s (22 atoms, 3×3×3 k-mesh) to 23 s (44 atoms, 8 k-points) on 16 vCPUs (AMD EPYC), summing to 3.0 min.", "UppASD, classical Heisenberg Monte Carlo temperature scan with the model's ground state (2 spins and 14 couplings per cell, supercells of some thousands of spins): 74 s on 16 vCPUs (AMD EPYC).", "Together these used 67 vCPU-minutes."]}}